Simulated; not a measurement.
{"formula": "Nb2V4Ga3N3", "space_group": "C2/c", "property": "magnetic ground state among collinear orders", "method": {"name": "r²SCAN", "program": "dft", "known_error": "On metals of V to Ni other than oxides and halides in our tests, it told rightly whether a magnet has a net moment or is an antiferromagnet in 82 of 96, made strong magnets' net moments 14% too large on average, and gave moments to 13 of 22 that have no magnetic order. Its competing phases and elements may have used any of our builds. Put on one zero, their energies agreed within 0.13 meV per atom in nine of ten, but about one magnetic run in fifty ended in another state."}, "notes": ["The moments are spins alone, and a site's is that within a sphere whose radius is about 0.4 of its atom's shortest bond.", "A label such as V1 counts that element's sites, in the structure's order.", "Plain r²SCAN's moments in the antiferromagnetic metals that we tested were about right where the measured ones are large, but 1 to 2 μB too high where those are about 2 μB or less. Plain r²SCAN also gives moments, small or large, to many metals that have no magnetic order."], "caution": "Some of these results are doubtful; see the notes after them.", "values": {"magnetic_order": "antiferromagnetic", "kind_of_order_is_decided_in_this_method": true, "net_moment_μB_per_formula_unit": 0.0, "site_moments_μB": {"Nb": [0.1, -0.1], "V1": [0.7, -0.7], "V2": [0.68, -0.68]}, "list_of_orders": [{"order": "the ground state's order (spins opposed in all of the V2–V2 pairs at 2.60 Å, all of the V1–V2 pairs at 3.96 Å, all of the V2–V2 pairs at 3.97 Å, all of the V1–V1 pairs at 3.97 Å and all of the V1–V2 pairs at 4.40 Å)", "energy_meV_per_magnetic_atom": -12.1}, {"order": "spins opposed in all of the V2–V2 pairs at 2.60 Å, all of the V1–V2 pairs at 3.96 Å, all of the V2–V2 pairs at 3.97 Å, all of the V1–V1 pairs at 3.97 Å and none of the V1–V2 pairs at 4.40 Å", "energy_meV_per_magnetic_atom": -6.1}, {"order": "no moments", "energy_meV_per_magnetic_atom": 0}]}, "structure": {"cell": {"a": 8.927, "b": 5.15, "c": 13.105, "beta": 103.48}, "sites": [["Nb", "8f", 0.0458, 0.0834, 0.8885], ["V", "8f", 0.1095, 0.418, 0.0773], ["V", "8f", 0.2232, 0.4155, 0.4229], ["Ga", "4e", 0, 0.4775, 0.25], ["Ga", "8f", 0.2182, 0.1337, 0.2495], ["N", "4c", 0.25, 0.25, 0], ["N", "8f", 0.0789, 0.237, 0.5]], "relaxed_in": "r²SCAN", "starting_structure": "a calculated one from the Open Quantum Materials Database"}, "ground_state": {"method": "r²SCAN", "program": "dft", "energy_above_hull_meV_per_atom": 47}, "notes_on_the_results": {"notes": ["By their coarse meshes of k-points, the list's energies can be several meV off.", "Spins are opposed in all of the V2–V2 pairs at 2.60 Å and in all of the V1–V1 pairs at 2.61 Å. The spins form alternating (001) layers, 2.0 to 4.4 Å apart. The pairs that N bridges at over 140° are V–N–V at 3.96 Å (175 to 180°), all opposed. Only some starts reach its moments, and DFT often gives such a metal moments that the real one lacks, so this one's may not be real.", "This is the lowest state found from 63 collinear starts. The list's distances and energies, per V, are from rougher runs with fewer k-points, on one structure close to the final one. With the two compared states relaxed and with the full k-points, this state lies 9.0 meV per V below the state without moments."]}}